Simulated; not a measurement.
{"formula": "ZrRuGa5", "space_group": "P4/mmm", "property": "relaxed structure and formation energy", "method": {"name": "r²SCAN", "program": "dft", "known_error": "On alloys and other crystals with few anions or none in our tests, it missed measured formation enthalpies by 0.05 eV per atom and volumes by 1.5% on average. Its competing phases and elements may have used any of our builds. Put on one zero, their energies agreed within 0.13 meV per atom in nine of ten, but about one magnetic run in fifty ended in another state."}, "notes": ["A learned potential took the relaxation's first steps, and DFT finished it. No distortion of lower symmetry was looked for, except any that an order of spins or orbitals brings, so the crystal may be unstable against one.", "The hull is built from a list of measured and predicted phases of these elements, in the same method. Most of those were relaxed by a learned potential and then loosely by DFT, which in a few left the potential's cell as it was.", "In our tests the cohesive energies of 22 transition metals missed by 0.4 eV per atom on average, and a compound carries its elements' errors in proportion.", "The states at the Fermi level are averaged over about 0.1 eV.", "A label such as Ga1 counts that element's sites, in the structure's order.", "The formation energy is relative to ω-Zr (lower in r²SCAN than its usual form), hcp Ru and α-Ga.", "Our list of phases has no other structure of this formula, so none was compared."], "structure": {"cell": {"a": 4.183, "c": 6.746}, "sites": [["Zr", "1a", 0, 0, 0], ["Ru", "1b", 0, 0, 0.5], ["Ga", "1c", 0.5, 0.5, 0], ["Ga", "4i", 0, 0.5, 0.299]], "relaxed_in": "r²SCAN", "before_relaxation": {"source": "a calculated one from the Alexandria database", "space_group": "P4/mmm", "cell": {"a": 4.241, "c": 6.763}, "sites": [["Zr", "1a", 0, 0, 0], ["Ru", "1b", 0, 0, 0.5], ["Ga", "1c", 0.5, 0.5, 0], ["Ga", "4i", 0, 0.5, 0.2983]]}}, "values": {"formation_energy_eV_per_atom": -0.471, "energy_above_hull_meV_per_atom": 32, "cohesive_energy_eV_per_atom": 4.21, "band_gap_eV": 0.0, "states_at_fermi_level_per_eV_per_atom": 0.33, "unenhanced_sommerfeld_coefficient_mJ_per_K2_per_mol_of_atoms": 0.78, "density_g_per_cm3": 7.61, "volume_Å3_per_atom": 16.86, "magnetic_order": "none", "dimensions_of_bonding": 3, "is_polar": false, "nearest_neighbours_Å": {"Ru–Ga": 2.49, "Ga–Ga": 2.71, "Zr–Ga": 2.91}, "neighbours": {"Zr": "12 Ga (8 at 2.91 and 4 at 2.96 Å) and 2 Ru at 3.37 Å", "Ru": "8 Ga at 2.49 Å and 2 Zr at 3.37 Å", "Ga1": "8 Ga at 2.91 Å and 4 Zr at 2.96 Å [cuboctahedron]", "Ga2": "2 Ru at 2.49 Å, 7 Ga (1 at 2.71, 2 at 2.91 and 4 at 2.96 Å) and 2 Zr at 2.91 Å"}, "lowest_mixture_of_other_formulas": [{"formula": "RuGa3", "space_group": "P4_2/mnm", "share_of_atoms": 0.571, "formation_energy_eV_per_atom": -0.398, "structure_is_from": "the Materials Project"}, {"formula": "ZrGa2", "space_group": "Imma", "share_of_atoms": 0.429, "formation_energy_eV_per_atom": -0.642, "structure_is_from": "our own calculations"}], "energy_above_that_mixture_meV_per_atom": 32}, "notes_on_the_results": {"notes": ["The ZrGa₂ in the mixture lies 26 meV per atom below a measured form, which is in space group Cmmm (COD 1522709).", "No lower state came from starting with parallel or opposed spins."]}, "run_times": {"relaxation_and_ground_state": ["The learned potential PET-MAD, first guess at the structure, which DFT may not use (7 atoms): 13 s on 4 vCPUs (AMD EPYC).", "r²SCAN single point, 10 runs: from 7 s (7 atoms, 288 k-points, light settings) to 30 s (14 atoms, 144 k-points, spin-polarised, light settings) on 4 vCPUs (AMD EPYC), summing to 2.6 min.", "r²SCAN relaxation (7 atoms, 384 k-points, 5 steps): 15 s on 4 vCPUs (AMD EPYC).", "r²SCAN relaxation (7 atoms, 720 k-points, 4 steps): 9 s on 16 vCPUs (AMD EPYC).", "r²SCAN single point with band energies (7 atoms, 384 k-points, bands at 186 k-points): 17 s on 4 vCPUs (AMD EPYC).", "Together these used 16 vCPU-minutes."]}}